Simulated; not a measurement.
{"formula": "KBCF6", "space_group": "P2_1/c", "property": "spin–orbit splittings at the band edges", "method": {"name": "r²SCAN with spin–orbit coupling", "program": "dft", "known_error": "In our tests on 11 semiconductors with no atom heavier than tellurium, r²SCAN's split-off energies were typically 5% under the measured ones (in Carrier and Wei, arXiv:cond-mat/0403409), while its gaps are usually too narrow, and its spin splittings have had only one test against measurement (Sakano et al., arXiv:1205.3005)."}, "notes": ["The bands, and so the gap, were made self-consistent with spin–orbit coupling, with no atom moved.", "The crystal has an inversion, which with time reversal keeps every level twofold, so no band's spins are split.", "Coordinates of k are in the reciprocal axes of the conventional cell.", "The remaining notes are on the crystal's structure and ground state.", "The gap of a halide in r²SCAN is typically 25 to 35% too narrow, by our tests."], "values": {"r²SCAN_gap_without_the_coupling_eV": 8.05, "r²SCAN_gap_with_the_coupling_eV": 8.05, "valence_top_at": "near k = (0.06, 0, −0.44)", "conduction_bottom_at": "Γ", "valence_spin_splitting_meV": 0, "valence_spin_splitting_coefficient_α_eV_Å": 0, "conduction_spin_splitting_meV": 0, "conduction_spin_splitting_coefficient_α_eV_Å": 0}, "structure": {"cell": {"a": 4.776, "b": 16.272, "c": 6.283, "beta": 102.85}, "sites": [["K", "4e", 0.1891, 0.1547, 0.226], ["B", "4e", 0.2769, 0.6618, 0.8431], ["C", "4e", 0.3844, 0.5814, 0.7266], ["F", "4e", 0.0298, 0.6946, 0.7057], ["F", "4e", 0.1983, 0.5168, 0.7066], ["F", "4e", 0.2206, 0.6379, 0.0441], ["F", "4e", 0.3581, 0.0522, 0.6653], ["F", "4e", 0.4118, 0.5969, 0.517], ["F", "4e", 0.5029, 0.2209, 0.6169]], "relaxed_in": "r²SCAN", "starting_structure": "a measured one from the Crystallography Open Database"}, "ground_state": {"method": "r²SCAN", "program": "dft", "energy_above_hull_meV_per_atom": 219, "magnetic_order": "none"}, "notes_on_the_results": {"notes": ["Without the coupling, neither edge is a threefold level that lies clear of the other bands, so no split-off energy is given."]}, "run_times": {"this_property": ["r²SCAN+SOC single point with band energies (36 atoms, 20 k-points, with a search for the band edges over many further k-points): 26 s on 16 vCPUs (AMD EPYC)."]}}